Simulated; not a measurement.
{"formula": "Ag3NpI2Br6", "space_group": "C2/m", "property": "orbital make-up of the electronic states", "method": {"name": "r²SCAN+U (U = 1 eV on Np), with Löwdin's projections of the states", "program": "dft", "known_error": "We haven't tested it with a U on an f shell, and without a U another choice of orbitals often changes a share by 10 to 60% of itself, and typically moves a centre by 0.1 eV, or by 0.3 for an early metal's d and 0.7 for a metal's p."}, "notes": ["The DFT code projects the states on free atoms' orbitals, made orthogonal by Löwdin's method, and our own script averages over energy, so counts and shares are approximate.", "A shell's centre is the mean energy of the middle 80% of its filled states, over all its element's atoms, and its marks are the means around their 10% and 90% points. Its count includes its share of the bonds, so a formally empty shell has one too.", "Energies are from the Fermi level, and states are counted down to −12 eV, or −17 for Np 6d, I 5p and Br 4p. A shell may have gaps between its marks, so its centre is a mean and needn't be a level. Weight in a distant band can pull a mark far out, and the centre too.", "The U lowers the filled states of the shell that it acts on and raises the empty ones, so these figures depend on its size.", "In reality the 5f states of Np are much changed by spin–orbit coupling and by correlation, which are left out, so their figures are only a rough guide.", "Densities of states are of both spins, and are converged to about 5%, except beside narrow peaks and in dips. Those at the Fermi level are averaged over about 0.1 eV, so beside a steep edge they take in its tail.", "The rest of the states lies in shells that aren't named, such as most elements' outer s, or in no orbital, as between the atoms. Most metals' empty p shells aren't projected on, so their neighbours' counts and shares take in part of that weight.", "The d shell of Np is wide enough to take in part of the neighbours' states, so its weight in the filled states and at the Fermi level can be too high.", "These states are calculated without spin–orbit coupling, which would split Br 4p and I 5p.", "The remaining notes are on the crystal's structure and ground state.", "The ground state's moments on neptunium are the spins alone, without the orbital moments that spin–orbit coupling brings. The real moments on neptunium, and their order, may be quite different, or they may vanish.", "r²SCAN+U can choose the wrong magnetic order, or give one to a crystal that really has none."], "caution": "The crystal's structure or ground state is in some doubt; see the notes after the results.", "values": {"filled_shells": {"Ag 4d": {"electrons_per_atom": 9.8, "centre_eV": -2.95, "lower_mark_eV": -3.9, "upper_mark_eV": -1.4}, "Np 6d": {"electrons_per_atom": 2.2, "centre_eV": null, "lower_mark_eV": null, "upper_mark_eV": -1.9}, "Np 5f": {"electrons_per_atom": 3.8, "centre_eV": -1.95, "lower_mark_eV": -2.7, "upper_mark_eV": -1.1}, "I 5p": {"electrons_per_atom": 5.3, "centre_eV": -1.74, "lower_mark_eV": -4.1, "upper_mark_eV": -0.3}, "Br 4p": {"electrons_per_atom": 5.3, "centre_eV": -2.48, "lower_mark_eV": -3.9, "upper_mark_eV": -0.9}}, "states_at_the_fermi_level_per_eV_per_atom": 0.48, "mean_states_per_eV_per_atom_in_ranges_from_the_fermi_level": {"−1.5 to 0 eV": 0.99, "−0.3 to 0 eV": 0.58, "0 to 0.3 eV": 0.28, "0 to 1.5 eV": 0.28}, "shares_at_the_fermi_level_percent": {"I 5p": 40, "Ag 4d": 26, "Br 4p": 25, "Np 5f": 2, "Np 6d": 2, "the rest": 4}, "states_at_the_fermi_level_per_eV_per_atom_of_its_element": {"Ag 4d": 0.5, "Np 6d": 0.1, "Np 5f": 0.13, "I 5p": 1.16, "Br 4p": 0.24}}, "structure": {"cell": {"a": 14.306, "b": 8.154, "c": 6.575, "beta": 94.48}, "sites": [["Ag", "2a", 0, 0, 0], ["Ag", "4f", 0.25, 0.25, 0.5], ["Np", "2d", 0, 0.5, 0.5], ["I", "4i", 0.1719, 0, 0.2394], ["Br", "4i", 0.3483, 0, 0.7438], ["Br", "8j", 0.0838, 0.2549, 0.7462]], "relaxed_in": "r²SCAN+U (U = 1 eV on Np)", "starting_structure": "a calculated one from the Alexandria database"}, "ground_state": {"method": "r²SCAN+U", "program": "dft", "energy_above_hull_meV_per_atom": 36, "magnetic_order": "antiferromagnetic"}, "notes_on_the_results": {"notes": ["Part of Np 6d lies far down, among the s bands, which pull its lower mark down to −14.7 eV, and can pull its centre too, which comes out at −4.78 eV, so neither is given as a value.", "Within 1.5 eV of the Fermi level the density of states, per eV and atom and averaged over about 0.1 eV, is highest (1.36) at −0.85 eV. Unaveraged, it is under 0.002, as in a gap or a very light band, from about +0.23 to +0.93 eV.", "The remaining notes are on the crystal's structure and ground state.", "The electrons with a U may settle in several states, and this is the lowest that a search found in this cell.", "The ground state's Fermi level lies about 0.2 eV below a gap of about 0.7 eV, with 2 holes between them for every 24 atoms.", "The crystal comes out as a metal with its U, which suits insulators: a U favours moments, and an order of charges or orbitals that would open a gap can be missed."]}, "run_times": {"this_property": ["r²SCAN+U single point with density of states (24 atoms, 75 k-points, 500-point k-mesh for the density of states, spin-polarised): 4.4 min on 16 vCPUs (Intel Xeon)."]}}